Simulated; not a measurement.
{"formula": "AlSnO3", "space_group": "P-31m", "property": "elastic stiffness", "method": {"name": "r²SCAN, from the stresses under strains of about 1% with the atoms relaxed, at 0 K", "program": "dft", "known_error": "In our tests of r²SCAN on semiconductors and insulators without moments, the bulk modulus was typically 6% from the measured one (167 crystals), and the shear modulus 4%, mostly too high (57)."}, "notes": ["The constants are the independent ones, in Voigt's notation, with x along a and y in the plane of a and b.", "The first three moduli are a polycrystal's, as Hill's means of Reuss's and Voigt's bounds, and they give the sound speeds and the Debye temperature. The hydrostatic bulk modulus is a single crystal's, in the limit of zero pressure. The minimum conductivity is Cahill's estimate of what vibrations alone would carry in the same solid fully disordered, at high temperature, and isn't the crystal's.", "An elastically stable crystal can still have unstable vibrations.", "The values leave out spin–orbit coupling.", "The remaining notes are on the crystal's structure and ground state.", "The gap in r²SCAN is typically 20 to 30% too narrow, by our tests."], "caution": "Some of these results are doubtful; see the notes after them.", "values": {"bulk_modulus_GPa": 117, "shear_modulus_GPa": 49.7, "young_modulus_GPa": 131, "poisson_ratio": 0.31, "elastically_stable": true, "elastic_constants_GPa": {"C11": 254, "C12": 82.5, "C13": 57.6, "C33": 172, "C44": 25.3, "C15": -12.6}, "density_g_per_cm3": 4.66, "hydrostatic_bulk_modulus_GPa": 114, "bulk_modulus_bounds_GPa": [114, 119], "shear_modulus_bounds_GPa": [40.1, 59.3], "universal_anisotropy_index": 2.4, "bulk_over_shear_modulus": 2.34, "young_moduli_along_x_y_z_GPa": [207, 207, 152], "linear_compressibilities_along_x_y_z_per_TPa": [2.23, 2.23, 4.33], "longitudinal_sound_speed_km_per_s": 6.27, "transverse_sound_speed_km_per_s": 3.27, "mean_sound_speed_km_per_s": 3.66, "debye_temperature_K": 454, "minimum_lattice_thermal_conductivity_W_per_m_K": 1.2}, "structure": {"cell": {"a": 4.969, "c": 6.459}, "sites": [["Al", "2c", "1/3", "2/3", 0], ["Sn", "2e", 0, 0, 0.2839], ["O", "6k", 0.3636, 0, 0.161]], "relaxed_in": "r²SCAN", "starting_structure": "a calculated one from the Alexandria database"}, "ground_state": {"method": "r²SCAN", "program": "dft", "energy_above_hull_meV_per_atom": 122, "magnetic_order": "none"}, "notes_on_the_results": {"notes": ["The crystal is so anisotropic that its polycrystal's shear modulus, and what follows from that, is only a rough guide."]}, "run_times": {"this_property": ["r²SCAN relaxation in a fixed cell for the elastic constants, 4 runs (10 atoms, 150 k-points, 5 steps): 6 to 10 s each on 16 vCPUs (AMD EPYC), summing to 34 s.", "r²SCAN relaxation in a fixed cell for the elastic constants (10 atoms, 150 k-points, 2 steps): 13 s on 4 vCPUs (AMD EPYC).", "Together these used 9.9 vCPU-minutes."]}}